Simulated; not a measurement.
{"material": "amorphous TiZrO₄ on InAlAs₂", "family": "amorphous insulators on silicon, germanium and other cubic channels", "design": {"channel": "InAlAs2", "host": "Ti", "guest": "Zr", "share": 0.5, "nitrogen": 0}, "what": "one periodic stack of amorphous TiZrO₄ and InAlAs₂(001), with two interfaces", "formula": "Al24In24Ti23Zr23As40O104", "method": "A stack is periodic, with two abrupt interfaces on InAlAs₂(001), and has no native oxide, interlayer, hydrogen or fixed charge. Both of the channel's faces end in Al and In. The insulator has just enough extra anions to take the electrons of the faces' cut bonds. The channel is an unstrained, ordered cell of eight atoms, and not a random alloy. The insulator was melted and quenched between the faces by the learned potential PET-MAD, with every mass set to 25 u, under restraints that keep the channel whole, its back bonds free of anions, the anions apart and the film unpolarised. Then r²SCAN relaxed it for up to about eight steps at one k-point, with the channel's inner planes held, and lined up the two sides by the potentials at their atoms. The insulator's edges are medians over 6 cells of the glass alone, which PET-MAD quenched and r²SCAN relaxed. They are from PBE0 with 1/ε∞ of exact exchange, in one snapshot of PET-MAD's zero-point and 300 K vibrations. The channel's edges are HSE06's at r²SCAN's lattice, with the valence edge raised as spin–orbit coupling raises r²SCAN's. The code is our DFT code, but for the channel's lattice and spin–orbit shift and the glass's ε∞, which are VASP's.", "check_against_measurements": {"summary": "This method failed its check, against internal photoemission from one group on 12 channels and photoemission from seven groups on silicon. Between channels, a change in the insulator's conduction edge over the channel's valence edge was 0.68 eV off (root mean square), where 0.5 was allowed and predicting no change gives 0.70. A change of insulator was 0.69 eV off for electrons, against 0.64, and 0.87 for holes, against 0.92. Without silica, both were about twice as far off as predicting no change. Against internal photoemission, the conduction edges of insulators other than silica lay 0.5 eV too low on silicon, on average, and 0.5 eV too high on germanium. Barriers for holes were 0.7 eV too high on average, and Al₂O₃'s and HfO₂'s on silicon 0.9 to 2.3 eV too high. Nine of the alloy channels weren't compared, SiGe among them. The channel's gap, which the barrier for electrons subtracts, is unchecked, as are the density, the permittivity and the bonds.", "properties": {}}, "caveats": ["The potential feels no long-range field, and it sets where the ions near the interface end up, and so the interface's dipole. Melting eight pairs again in r²SCAN moved their mean barriers by up to 0.7 eV, and the standard errors leave that out.", "A stack has a gap if r²SCAN gives it over 0.3 eV at its one k-point. The others are averaged in, and the mean is unsound if they are the majority.", "By our own rule, a cell is partly crystallised if its cations' strongest Bragg peak is over half a perfect crystal's. Glassy ones have 0.15 to 0.4 of it, and some lie between.", "The hybrid's gaps of these glasses can miss those of real films by about 2 eV either way. Silica's is 9.9 eV against a measured 8.9 (Afanas'ev and Stesmans, 2000)."], "this_stack": {"electron_barrier_ev": 0.551, "hole_barrier_ev": 3.124, "r2scan_gap_at_one_k_point_ev": 0.953}, "mean_of_all_stacks": {"electron_barrier_ev": 0.778, "hole_barrier_ev": 2.897, "percent_with_a_gap": 100.0}, "partly_crystallised": false, "strongest_bragg_peak_of_the_cations": 0.238, "mean_atom_of_the_channel_faces": {"bonds_to_insulator_anions": 2.25, "bonds_to_insulator_cations": 0.062, "bonds_along_the_face": 0.0, "share_with_under_four_bonds": 0.125}, "largest_force_left_ev_angstrom": 0.114, "quench_ps": 13.8, "structure_from_learned_potential": {"lattice_angstrom": [[11.771, 0.0, 0.0], [0.0, 11.771, 0.0], [0.0, 0.0, 30.577]], "sites_fractional": [["Al", 0.9471, 0.0328, 0.5028], ["In", 0.2718, 0.2517, 0.4769], ["Al", 0.0082, 0.5076, 0.4799], ["In", 0.2171, 0.72, 0.4765], ["Al", 0.5085, 0.9724, 0.4819], ["In", 0.7221, 0.2018, 0.4862], ["Al", 0.504, 0.479, 0.4908], ["In", 0.7282, 0.7166, 0.4724], ["As", 0.1163, 0.3682, 0.4347], ["As", 0.3928, 0.1064, 0.4345], ["As", 0.0954, 0.8761, 0.4389], ["As", 0.3873, 0.6135, 0.438], ["As", 0.6084, 0.3561, 0.436], ["As", 0.8844, 0.1239, 0.4336], ["As", 0.6096, 0.86, 0.4271], ["As", 0.8911, 0.6214, 0.4295], ["Al", 0.9977, 0.2484, 0.3855], ["In", 0.2407, 0.9864, 0.3882], ["Al", 0.0029, 0.7544, 0.3848], ["In", 0.2507, 0.4982, 0.386], ["Al", 0.4969, 0.244, 0.3854], ["In", 0.75, 0.9969, 0.3854], ["Al", 0.4881, 0.7387, 0.3839], ["In", 0.743, 0.4868, 0.3874], ["As", 0.1142, 0.125, 0.3368], ["As", 0.3858, 0.375, 0.3368], ["As", 0.1142, 0.625, 0.3368], ["As", 0.3858, 0.875, 0.3368], ["As", 0.6142, 0.125, 0.3368], ["As", 0.8858, 0.375, 0.3368], ["As", 0.6142, 0.625, 0.3368], ["As", 0.8858, 0.875, 0.3368], ["Al", 0.0, 0.0, 0.2887], ["In", 0.25, 0.25, 0.2887], ["Al", 0.0, 0.5, 0.2887], ["In", 0.25, 0.75, 0.2887], ["Al", 0.5, 0.0, 0.2887], ["In", 0.75, 0.25, 0.2887], ["Al", 0.5, 0.5, 0.2887], ["In", 0.75, 0.75, 0.2887], ["As", 0.1142, 0.375, 0.2406], ["As", 0.3858, 0.125, 0.2406], ["As", 0.1142, 0.875, 0.2406], ["As", 0.3858, 0.625, 0.2406], ["As", 0.6142, 0.375, 0.2406], ["As", 0.8858, 0.125, 0.2406], ["As", 0.6142, 0.875, 0.2406], ["As", 0.8858, 0.625, 0.2406], ["Al", 0.0, 0.25, 0.1925], ["In", 0.25, 0.0, 0.1925], ["Al", 0.0, 0.75, 0.1925], ["In", 0.25, 0.5, 0.1925], ["Al", 0.5, 0.25, 0.1925], ["In", 0.75, 0.0, 0.1925], ["Al", 0.5, 0.75, 0.1925], ["In", 0.75, 0.5, 0.1925], ["As", 0.1142, 0.125, 0.1444], ["As", 0.3858, 0.375, 0.1444], ["As", 0.1142, 0.625, 0.1444], ["As", 0.3858, 0.875, 0.1444], ["As", 0.6142, 0.125, 0.1444], ["As", 0.8858, 0.375, 0.1444], ["As", 0.6142, 0.625, 0.1444], ["As", 0.8858, 0.875, 0.1444], ["Al", 0.9929, 0.0097, 0.0968], ["In", 0.2477, 0.2457, 0.0954], ["Al", 0.9869, 0.5046, 0.0942], ["In", 0.248, 0.7523, 0.0978], ["Al", 0.504, 0.9993, 0.0946], ["In", 0.7541, 0.2506, 0.0918], ["Al", 0.494, 0.509, 0.0991], ["In", 0.7467, 0.7532, 0.0946], ["As", 0.0971, 0.3662, 0.048], ["As", 0.3845, 0.1194, 0.046], ["As", 0.1043, 0.8762, 0.054], ["As", 0.4017, 0.6479, 0.0518], ["As", 0.6108, 0.3969, 0.05], ["As", 0.9053, 0.1384, 0.0433], ["As", 0.6143, 0.877, 0.0428], ["As", 0.8758, 0.6326, 0.0419], ["Al", 0.0792, 0.2475, 0.9775], ["In", 0.2539, 0.9689, 0.0037], ["Al", 0.9983, 0.7664, 0.9976], ["In", 0.2599, 0.5005, 0.03], ["Al", 0.4723, 0.2849, 0.0083], ["In", 0.7874, 0.9833, 0.0047], ["Al", 0.4973, 0.8127, 0.975], ["In", 0.6936, 0.5556, 0.9944], ["O", 0.9701, 0.2623, 0.9371], ["Ti", 0.2931, 0.5144, 0.7205], ["O", 0.897, 0.3292, 0.59], ["Zr", 0.3466, 0.913, 0.8525], ["O", 0.1683, 0.3441, 0.948], ["Zr", 0.5542, 0.5185, 0.6964], ["O", 0.4876, 0.4451, 0.9121], ["O", 0.9876, 0.0304, 0.8966], ["O", 0.5736, 0.5971, 0.6362], ["O", 0.816, 0.5524, 0.6754], ["O", 0.6305, 0.0315, 0.5081], ["O", 0.2248, 0.4148, 0.758], ["O", 0.3664, 0.3852, 0.9931], ["Ti", 0.5077, 0.7478, 0.6432], ["O", 0.3696, 0.923, 0.7164], ["Ti", 0.2304, 0.7438, 0.9377], ["O", 0.9809, 0.6904, 0.676], ["Zr", 0.7728, 0.9075, 0.6555], ["O", 0.7219, 0.878, 0.879], ["Ti", 0.4433, 0.4541, 0.8095], ["O", 0.1749, 0.6764, 0.6265], ["Zr", 0.3597, 0.3783, 0.5661], ["Ti", 0.6689, 0.1704, 0.6916], ["Ti", 0.3604, 0.8277, 0.5632], ["Zr", 0.6145, 0.0212, 0.8994], ["O", 0.5464, 0.6748, 0.9569], ["O", 0.7721, 0.0395, 0.9361], ["Zr", 0.446, 0.1653, 0.7661], ["Ti", 0.8121, 0.4106, 0.5527], ["Ti", 0.6263, 0.8181, 0.8358], ["Ti", 0.7342, 0.4986, 0.8036], ["O", 0.7404, 0.1085, 0.8544], ["O", 0.6868, 0.7792, 0.5374], ["O", 0.9101, 0.0255, 0.6422], ["O", 0.4143, 0.2943, 0.8101], ["O", 0.9037, 0.4363, 0.5076], ["O", 0.5059, 0.1993, 0.697], ["Ti", 0.8758, 0.6677, 0.7186], ["O", 0.8513, 0.1208, 0.5356], ["O", 0.0754, 0.1085, 0.7045], ["O", 0.2893, 0.6826, 0.7189], ["Ti", 0.3658, 0.2438, 0.6669], ["Zr", 0.0667, 0.3581, 0.6223], ["O", 0.2921, 0.5733, 0.9253], ["O", 0.6158, 0.1508, 0.772], ["O", 0.5247, 0.932, 0.8518], ["O", 0.3143, 0.2153, 0.7287], ["O", 0.2858, 0.8229, 0.7974], ["O", 0.0508, 0.1948, 0.603], ["O", 0.1399, 0.1713, 0.7893], ["Ti", 0.1494, 0.033, 0.914], ["O", 0.2488, 0.7246, 0.5472], ["O", 0.8853, 0.0513, 0.7898], ["O", 0.6682, 0.597, 0.7562], ["O", 0.2986, 0.9635, 0.5827], ["O", 0.4898, 0.738, 0.5787], ["O", 0.2491, 0.3795, 0.8734], ["O", 0.5247, 0.167, 0.8797], ["Ti", 0.9013, 0.8953, 0.7711], ["O", 0.8858, 0.5293, 0.7536], ["Zr", 0.8829, 0.8821, 0.9029], ["Zr", 0.336, 0.1937, 0.8639], ["O", 0.4831, 0.5019, 0.5517], ["O", 0.9057, 0.715, 0.9123], ["O", 0.119, 0.6981, 0.9742], ["O", 0.3776, 0.2589, 0.9229], ["O", 0.9438, 0.2242, 0.8497], ["O", 0.5874, 0.6854, 0.8584], ["O", 0.6085, 0.8517, 0.6422], ["O", 0.9599, 0.3661, 0.669], ["O", 0.102, 0.5905, 0.5121], ["Zr", 0.072, 0.3276, 0.8837], ["Ti", 0.3137, 0.3958, 0.9337], ["Zr", 0.609, 0.6222, 0.5637], ["O", 0.1429, 0.1116, 0.9673], ["Zr", 0.0451, 0.0729, 0.8235], ["O", 0.8621, 0.9098, 0.5085], ["O", 0.6241, 0.5794, 0.4991], ["O", 0.3653, 0.5583, 0.842], ["O", 0.3167, 0.0379, 0.8981], ["Ti", 0.1441, 0.5989, 0.5732], ["O", 0.1585, 0.1715, 0.8753], ["O", 0.5663, 0.2395, 0.968], ["O", 0.5127, 0.7088, 0.7062], ["O", 0.4261, 0.3033, 0.616], ["O", 0.1462, 0.8592, 0.6912], ["O", 0.9471, 0.8533, 0.8409], ["O", 0.6852, 0.0207, 0.6925], ["Zr", 0.4678, 0.6209, 0.8999], ["Zr", 0.1886, 0.555, 0.862], ["O", 0.0355, 0.5012, 0.9025], ["O", 0.1984, 0.3137, 0.6651], ["O", 0.3724, 0.0708, 0.8133], ["O", 0.0567, 0.9322, 0.7768], ["O", 0.5454, 0.9315, 0.9454], ["O", 0.3733, 0.7737, 0.8928], ["O", 0.779, 0.3575, 0.7893], ["Ti", 0.8884, 0.5675, 0.9022], ["O", 0.8314, 0.7583, 0.6192], ["Ti", 0.3774, 0.7971, 0.7475], ["O", 0.0768, 0.4323, 0.8292], ["O", 0.125, 0.9903, 0.6294], ["O", 0.0806, 0.0447, 0.5274], ["Zr", 0.1422, 0.2497, 0.7309], ["O", 0.7882, 0.5173, 0.9404], ["O", 0.7152, 0.2931, 0.9058], ["O", 0.7021, 0.3167, 0.5383], ["O", 0.0072, 0.5466, 0.5981], ["O", 0.3911, 0.3732, 0.4999], ["O", 0.4391, 0.517, 0.7552], ["O", 0.4189, 0.887, 0.5136], ["O", 0.2101, 0.4603, 0.5837], ["O", 0.7665, 0.5496, 0.5818], ["Ti", 0.7334, 0.9312, 0.539], ["O", 0.1696, 0.8955, 0.9394], ["Zr", 0.2805, 0.9453, 0.6555], ["Zr", 0.0594, 0.4942, 0.7695], ["O", 0.0016, 0.3412, 0.7495], ["Zr", 0.84, 0.3833, 0.7146], ["O", 0.7336, 0.8253, 0.7882], ["O", 0.6618, 0.3952, 0.703], ["O", 0.5897, 0.4607, 0.8238], ["O", 0.9019, 0.915, 0.7112], ["O", 0.1547, 0.7216, 0.8801], ["Zr", 0.77, 0.1814, 0.7948], ["O", 0.1323, 0.5518, 0.708], ["O", 0.82, 0.5487, 0.8467], ["O", 0.3453, 0.8151, 0.9787], ["Ti", 0.03, 0.9839, 0.6796], ["O", 0.3628, 0.8087, 0.6346], ["Ti", 0.6379, 0.7452, 0.746], ["Zr", 0.8416, 0.1799, 0.9029], ["O", 0.7984, 0.2151, 0.7252], ["O", 0.9549, 0.7379, 0.7646], ["Zr", 0.8593, 0.1539, 0.6003], ["O", 0.7515, 0.7646, 0.7045], ["O", 0.3921, 0.4594, 0.68], ["O", 0.7484, 0.9864, 0.5937], ["O", 0.3181, 0.1118, 0.6463], ["O", 0.9093, 0.8695, 0.9726], ["O", 0.2601, 0.2323, 0.5486], ["O", 0.5164, 0.7994, 0.7818], ["Ti", 0.1423, 0.7003, 0.6816], ["Zr", 0.1745, 0.0922, 0.5753], ["O", 0.7296, 0.2033, 0.6388], ["Ti", 0.8717, 0.6165, 0.6245], ["O", 0.1403, 0.6296, 0.8036], ["Zr", 0.1028, 0.7978, 0.8183], ["Ti", 0.5612, 0.2958, 0.9142], ["O", 0.1631, 0.949, 0.851]]}, "structure_after_r2scan": {"lattice_angstrom": [[11.771, 0.0, 0.0], [0.0, 11.771, 0.0], [0.0, 0.0, 30.577]], "sites_fractional": [["Al", 0.948, 0.0442, 0.502], ["In", 0.2743, 0.2588, 0.4755], ["Al", 0.0094, 0.5128, 0.4784], ["In", 0.2191, 0.7258, 0.4746], ["Al", 0.5106, 0.9797, 0.4806], ["In", 0.724, 0.2107, 0.4851], ["Al", 0.5019, 0.4891, 0.4892], ["In", 0.7288, 0.721, 0.4712], ["As", 0.1165, 0.3709, 0.4344], ["As", 0.393, 0.1114, 0.4339], ["As", 0.096, 0.8794, 0.4384], ["As", 0.3877, 0.6201, 0.4374], ["As", 0.6086, 0.3612, 0.436], ["As", 0.8838, 0.1302, 0.4327], ["As", 0.6107, 0.8639, 0.4267], ["As", 0.8913, 0.6263, 0.4289], ["Al", 0.9991, 0.2505, 0.3849], ["In", 0.2417, 0.9884, 0.388], ["Al", 0.0053, 0.757, 0.3841], ["In", 0.2524, 0.5003, 0.3859], ["Al", 0.4989, 0.2467, 0.385], ["In", 0.7522, 0.9995, 0.3852], ["Al", 0.4903, 0.7418, 0.3834], ["In", 0.7447, 0.489, 0.3873], ["As", 0.1142, 0.125, 0.3368], ["As", 0.3858, 0.375, 0.3368], ["As", 0.1142, 0.625, 0.3368], ["As", 0.3858, 0.875, 0.3368], ["As", 0.6142, 0.125, 0.3368], ["As", 0.8858, 0.375, 0.3368], ["As", 0.6142, 0.625, 0.3368], ["As", 0.8858, 0.875, 0.3368], ["Al", 0.0, 0.0, 0.2887], ["In", 0.25, 0.25, 0.2887], ["Al", 0.0, 0.5, 0.2887], ["In", 0.25, 0.75, 0.2887], ["Al", 0.5, 0.0, 0.2887], ["In", 0.75, 0.25, 0.2887], ["Al", 0.5, 0.5, 0.2887], ["In", 0.75, 0.75, 0.2887], ["As", 0.1142, 0.375, 0.2406], ["As", 0.3858, 0.125, 0.2406], ["As", 0.1142, 0.875, 0.2406], ["As", 0.3858, 0.625, 0.2406], ["As", 0.6142, 0.375, 0.2406], ["As", 0.8858, 0.125, 0.2406], ["As", 0.6142, 0.875, 0.2406], ["As", 0.8858, 0.625, 0.2406], ["Al", 0.0, 0.25, 0.1925], ["In", 0.25, 0.0, 0.1925], ["Al", 0.0, 0.75, 0.1925], ["In", 0.25, 0.5, 0.1925], ["Al", 0.5, 0.25, 0.1925], ["In", 0.75, 0.0, 0.1925], ["Al", 0.5, 0.75, 0.1925], ["In", 0.75, 0.5, 0.1925], ["As", 0.1142, 0.125, 0.1444], ["As", 0.3858, 0.375, 0.1444], ["As", 0.1142, 0.625, 0.1444], ["As", 0.3858, 0.875, 0.1444], ["As", 0.6142, 0.125, 0.1444], ["As", 0.8858, 0.375, 0.1444], ["As", 0.6142, 0.625, 0.1444], ["As", 0.8858, 0.875, 0.1444], ["Al", 0.9925, 0.0102, 0.0964], ["In", 0.2493, 0.2456, 0.0963], ["Al", 0.9943, 0.5029, 0.0961], ["In", 0.2511, 0.7505, 0.0967], ["Al", 0.5042, 0.9998, 0.0941], ["In", 0.7563, 0.2439, 0.0945], ["Al", 0.494, 0.511, 0.0977], ["In", 0.7447, 0.7542, 0.0942], ["As", 0.099, 0.3645, 0.0479], ["As", 0.3861, 0.1248, 0.0451], ["As", 0.107, 0.8803, 0.0531], ["As", 0.4043, 0.6501, 0.0483], ["As", 0.6129, 0.3853, 0.0522], ["As", 0.9062, 0.1436, 0.0432], ["As", 0.613, 0.879, 0.0409], ["As", 0.8941, 0.6381, 0.0455], ["Al", 0.0856, 0.2621, 0.9755], ["In", 0.2479, 0.9849, 0.003], ["Al", 0.0009, 0.7786, 0.996], ["In", 0.26, 0.5021, 0.03], ["Al", 0.4718, 0.2878, 0.0057], ["In", 0.7849, 0.9917, 0.0038], ["Al", 0.4904, 0.8358, 0.971], ["In", 0.7499, 0.5092, 0.0049], ["O", 0.9735, 0.2769, 0.9362], ["Ti", 0.2958, 0.5296, 0.7184], ["O", 0.8968, 0.3443, 0.5901], ["Zr", 0.3471, 0.9319, 0.8492], ["O", 0.1707, 0.3602, 0.9454], ["Zr", 0.5567, 0.533, 0.6943], ["O", 0.4845, 0.4606, 0.9086], ["O", 0.9874, 0.0474, 0.8945], ["O", 0.5748, 0.6109, 0.6342], ["O", 0.8138, 0.5687, 0.6738], ["O", 0.6323, 0.039, 0.5073], ["O", 0.2263, 0.4301, 0.7558], ["O", 0.3697, 0.3927, 0.9908], ["Ti", 0.5093, 0.7623, 0.641], ["O", 0.3688, 0.9378, 0.7142], ["Ti", 0.229, 0.7603, 0.9352], ["O", 0.9816, 0.7036, 0.6748], ["Zr", 0.7727, 0.9239, 0.654], ["O", 0.7216, 0.894, 0.878], ["Ti", 0.4431, 0.4701, 0.8071], ["O", 0.1761, 0.6885, 0.6248], ["Zr", 0.3581, 0.3901, 0.5644], ["Ti", 0.6697, 0.1871, 0.6899], ["Ti", 0.36, 0.8379, 0.5619], ["Zr", 0.615, 0.0405, 0.8979], ["O", 0.5302, 0.705, 0.9491], ["O", 0.7741, 0.0533, 0.9346], ["Zr", 0.447, 0.1814, 0.7638], ["Ti", 0.8121, 0.4215, 0.5514], ["Ti", 0.6269, 0.8375, 0.834], ["Ti", 0.7332, 0.5152, 0.8026], ["O", 0.7432, 0.1262, 0.8532], ["O", 0.6883, 0.7848, 0.5365], ["O", 0.9105, 0.0411, 0.6406], ["O", 0.4138, 0.311, 0.8077], ["O", 0.9048, 0.4417, 0.5063], ["O", 0.5066, 0.2139, 0.6954], ["Ti", 0.8748, 0.6837, 0.7172], ["O", 0.8596, 0.1381, 0.5342], ["O", 0.077, 0.1234, 0.702], ["O", 0.2916, 0.6973, 0.7167], ["Ti", 0.3661, 0.2568, 0.6646], ["Zr", 0.067, 0.3709, 0.6198], ["O", 0.2923, 0.5907, 0.9217], ["O", 0.6168, 0.1699, 0.7708], ["O", 0.5256, 0.9511, 0.8503], ["O", 0.315, 0.232, 0.7264], ["O", 0.2839, 0.84, 0.7947], ["O", 0.0505, 0.2084, 0.6004], ["O", 0.1396, 0.1864, 0.7864], ["Ti", 0.1506, 0.0482, 0.9114], ["O", 0.2493, 0.734, 0.5453], ["O", 0.8855, 0.0691, 0.7879], ["O", 0.6713, 0.6136, 0.7549], ["O", 0.296, 0.9737, 0.5809], ["O", 0.4892, 0.7479, 0.5767], ["O", 0.2513, 0.3948, 0.8716], ["O", 0.5266, 0.1857, 0.8764], ["Ti", 0.9026, 0.9137, 0.7699], ["O", 0.8894, 0.5454, 0.7515], ["Zr", 0.8828, 0.8983, 0.9017], ["Zr", 0.3366, 0.2114, 0.8617], ["O", 0.4803, 0.5129, 0.5501], ["O", 0.9066, 0.7301, 0.9084], ["O", 0.1167, 0.7108, 0.9699], ["O", 0.379, 0.274, 0.9201], ["O", 0.9451, 0.2426, 0.8488], ["O", 0.5863, 0.7029, 0.8536], ["O", 0.6098, 0.8666, 0.6391], ["O", 0.9631, 0.3817, 0.6676], ["O", 0.1028, 0.5977, 0.5102], ["Zr", 0.0743, 0.3439, 0.8821], ["Ti", 0.3189, 0.4128, 0.9314], ["Zr", 0.608, 0.6309, 0.5624], ["O", 0.1486, 0.126, 0.9653], ["Zr", 0.0457, 0.0901, 0.8218], ["O", 0.8627, 0.9221, 0.5095], ["O", 0.6242, 0.5856, 0.498], ["O", 0.3622, 0.5749, 0.8371], ["O", 0.3165, 0.0541, 0.8957], ["Ti", 0.1434, 0.6117, 0.5712], ["O", 0.1589, 0.1872, 0.8725], ["O", 0.5664, 0.2498, 0.9645], ["O", 0.5154, 0.7231, 0.7039], ["O", 0.4265, 0.3166, 0.6143], ["O", 0.146, 0.8731, 0.689], ["O", 0.9455, 0.8717, 0.8386], ["O", 0.6852, 0.0365, 0.6909], ["Zr", 0.4664, 0.6409, 0.8968], ["Zr", 0.1888, 0.5715, 0.8596], ["O", 0.0372, 0.5179, 0.8997], ["O", 0.1996, 0.3261, 0.6624], ["O", 0.3727, 0.0879, 0.811], ["O", 0.0564, 0.9498, 0.7749], ["O", 0.5401, 0.9576, 0.9441], ["O", 0.3669, 0.7929, 0.8885], ["O", 0.7788, 0.3754, 0.7872], ["Ti", 0.8915, 0.5818, 0.9011], ["O", 0.8322, 0.7727, 0.6179], ["Ti", 0.3763, 0.8131, 0.7458], ["O", 0.0814, 0.4473, 0.8271], ["O", 0.1245, 0.0042, 0.6273], ["O", 0.0836, 0.0556, 0.5247], ["Zr", 0.143, 0.265, 0.7282], ["O", 0.8037, 0.5238, 0.9421], ["O", 0.7172, 0.3088, 0.9049], ["O", 0.7047, 0.3236, 0.5386], ["O", 0.006, 0.5634, 0.5959], ["O", 0.3915, 0.3814, 0.4986], ["O", 0.4433, 0.5315, 0.7526], ["O", 0.4199, 0.8956, 0.5125], ["O", 0.2077, 0.4722, 0.5819], ["O", 0.7671, 0.5617, 0.5799], ["Ti", 0.7318, 0.9372, 0.5384], ["O", 0.1635, 0.9106, 0.9366], ["Zr", 0.2801, 0.9592, 0.6533], ["Zr", 0.0617, 0.5091, 0.7676], ["O", 0.0029, 0.3566, 0.7477], ["Zr", 0.8423, 0.3987, 0.7127], ["O", 0.7321, 0.8441, 0.7859], ["O", 0.6631, 0.409, 0.7011], ["O", 0.5896, 0.4772, 0.8227], ["O", 0.902, 0.9295, 0.7093], ["O", 0.1514, 0.7373, 0.8773], ["Zr", 0.7702, 0.1994, 0.7936], ["O", 0.1349, 0.5658, 0.7059], ["O", 0.8193, 0.5618, 0.8463], ["O", 0.3392, 0.8357, 0.9758], ["Ti", 0.03, 0.9984, 0.6777], ["O", 0.3647, 0.8226, 0.6326], ["Ti", 0.6372, 0.7614, 0.7442], ["Zr", 0.8444, 0.1952, 0.9023], ["O", 0.8, 0.2313, 0.7236], ["O", 0.9543, 0.7551, 0.7628], ["Zr", 0.8597, 0.1686, 0.5983], ["O", 0.7504, 0.7809, 0.7027], ["O", 0.3941, 0.4744, 0.6779], ["O", 0.75, 0.0012, 0.5918], ["O", 0.3185, 0.1247, 0.6439], ["O", 0.9071, 0.8779, 0.9711], ["O", 0.2606, 0.2434, 0.5471], ["O", 0.5151, 0.8204, 0.7787], ["Ti", 0.1423, 0.714, 0.6798], ["Zr", 0.1746, 0.1044, 0.5731], ["O", 0.7293, 0.2194, 0.6375], ["Ti", 0.8701, 0.6303, 0.6227], ["O", 0.1393, 0.6458, 0.801], ["Zr", 0.1016, 0.8133, 0.8166], ["Ti", 0.5626, 0.3126, 0.9117], ["O", 0.1628, 0.9654, 0.8488]]}, "definitions": "The barrier for holes is the channel's valence edge less the insulator's, and that for electrons is the insulator's conduction edge less the channel's. By our own rule, the glass's valence edge passes over one filled level for every 20 anions, which in oxides usually puts it 0.2 to 0.7 eV under the highest, and with nitrogen can put it further. Its conduction edge passes over up to as many empty levels that are spread over fewer than ten atoms.", "run_times": ["r²SCAN and HSE06 on the channel's crystal in our DFT code (8 atoms): 322 s on 16 vCPUs (Intel Xeon).", "melt, quench and vibrations of the glass with PET-MAD, 6 runs (102 atoms): 2,194 to 2,391 s each on 4 vCPUs (AMD EPYC).", "r²SCAN relaxation of the glass in our DFT code, 6 runs (102 atoms): 197 to 499 s each on 16 vCPUs (AMD EPYC, Intel Xeon).", "levels of the glass in our DFT code, once with HSE06 and twice with dielectric-dependent PBE0, 6 runs (102 atoms): 235 to 351 s each on 16 vCPUs (AMD EPYC, Intel Xeon).", "melt and quench of the insulator on the channel with PET-MAD, 10 runs (238 atoms): 1,119 to 3,636 s each on 16 vCPUs (AMD EPYC).", "r²SCAN relaxation of the stack in our DFT code, 10 runs (238 atoms): 207 to 427 s each on 16 vCPUs (AMD EPYC, Intel Xeon)."]}